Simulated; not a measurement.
{"formula": "Sb2Si3O9", "space_group": "P6_3/m", "property": "effective masses", "method": {"name": "r²SCAN+rVV10 without spin–orbit coupling or phonons, as the bare bands' conductivity masses, averaged over each edge's carriers at 300 K", "program": "The DFT code and BoltzTraP2 26.3.1", "known_error": "In our tests against HSE06 with spin–orbit coupling, r²SCAN's mean masses were 8% off for the electrons of 12 semiconductors and 13% off for the holes of nine, which were mostly too light."}, "notes": ["A carrier's mass is the harmonic mean over directions.", "The distance to the next band is the least at one k-point, among the states within 0.1 eV of the edge.", "Spin–orbit coupling on its heavy atoms can change the masses markedly.", "The remaining notes are on the crystal's structure and ground state.", "The gap in r²SCAN+rVV10 is typically 20 to 30% too narrow, by our tests."], "structure": {"cell": {"a": 6.879, "c": 9.147}, "sites": [["Sb", "4f", "1/3", "2/3", 0.0188], ["Si", "6h", 0.2799, 0.0753, 0.25], ["O", "6h", 0.0656, 0.8189, 0.25], ["O", "12i", 0.0995, 0.678, 0.6038]], "relaxed_in": "r²SCAN+rVV10", "starting_structure": "a calculated one from the Materials Project"}, "values": {"electron_mass_mₑ": 1.6, "electron_masses_by_direction_mₑ": {"in the ab plane": 3.8, "along c": 0.73}, "electron_density_of_states_mass_mₑ": 3.8, "effective_density_of_conduction_states_at_300_K_per_cm3": 1.9e+20, "conduction_bottom_at": "K", "distance_to_the_next_conduction_band_eV": 0.2, "hole_mass_mₑ": 1.7, "hole_masses_by_direction_mₑ": {"in the ab plane": 2.6, "along c": 1.0}, "hole_density_of_states_mass_mₑ": 1.8, "effective_density_of_valence_states_at_300_K_per_cm3": 6.3e+19, "valence_top_at": "Γ", "distance_to_the_next_valence_band_eV": 0.52}, "ground_state": {"method": "r²SCAN+rVV10", "program": "dft", "energy_above_hull_meV_per_atom": 0, "magnetic_order": "none"}, "run_times": {"this_property": ["r²SCAN+rVV10 single point with band energies, 5 runs (28 atoms, 48 k-points): from 12 s (bands at 24 k-points) to 36 s (bands at 320 k-points) on 16 vCPUs (AMD EPYC), summing to 2.0 min.", "BoltzTraP2, band interpolation and Boltzmann transport (28 atoms, 5 bands, 408 irreducible k-points): 3 s on 4 vCPUs (Intel Xeon).", "Together these used 32 vCPU-minutes."]}}